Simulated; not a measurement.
{"material": "amorphous SiO₂/largely crystalline HfO₂ with an oxide layer of 50% Ce and 50% Y", "family": "dipole layers between amorphous silica and largely crystalline hafnia", "design": {"dopant": "Y", "codopant": "Ce", "share": 50}, "added_cations_1e14_per_cm2": {"Ce": 3.63, "Y": 3.63}, "method": "Learned potentials made this structure. NEP89 quenched the two films, and PET-MAD relaxed them, and then, with every mass set to 25 u, melted the middle of the stack at 5000 K, held it at 3200 K for 4.5 ps, cooled it to 1400 K in 9 ps and then to 100 K, and relaxed it. r²SCAN at 500 eV (PAW, Γ point, dipole correction) then relaxed it for up to 12 steps, towards 0.12 eV/Å. Atoms tagged 0 stayed where the potentials put them, and those tagged 2 moved as one body. The undoped stacks' and crystalline oxides' values were calculated beforehand in the DFT code, with the same PAW files. A threshold shift is the vacuum step of a blank, which is the same stack with a layer of HfO₂, less this stack's.", "check_against_measurements": "This method missed its check: for six elements, differences between mean shifts were 0.32 V off, where 0.25 was allowed and predicting no change gives 0.44. That supports a large change's direction, and not its size. The other quantities are unchecked. No measured shift was compared for Ce. Measured with Y alone, in other stacks: −0.14 V for 0.1 nm of its oxide, and −0.22 V for 0.7 nm (Zheng et al., IEEE Transactions on Electron Devices, 2022).", "limits": "There is no silicon channel, gate metal or fixed charge, and the layer was put at the interface by hand. The potentials have no explicit long-range electrostatics. PET-MAD's energies favour large dipoles more than r²SCAN's do, so it probably exaggerates differences between layers. The slab's free faces can set its gap. The melt's height is fixed by an assumed volume for each oxide, which the added thickness mostly repeats.", "note": "This is one small glass. Its step scatters from glass to glass by 0.6 to 1.2 V, depending on the layer, so only the mean of many is a prediction. A state's shares are as the DFT code divides it among the atoms, and another division would give other shares.", "zero_of_the_shifts": "The blank only adds HfO₂ to HfO₂, which should shift nothing, yet its vacuum step lies 0.26 ± 0.05 V from that of the stack with no layer, for an unknown cause. So the zero of these shifts is unsure by about that much, and those from the blank were mostly more negative than the measured ones.", "threshold_shift_of_all_cells_V": {"mean": -0.413, "standard_error": 0.062, "cells": 125, "mean_from_the_stack_with_no_layer": -0.145}, "r2SCAN": {"vacuum_step_hafnia_less_silica_eV": -0.527, "slab_gap_eV": 1.51, "highest_filled_state_shares": {"O": 0.95, "Si": 0.0, "Hf": 0.05, "Ce": 0.0, "Y": 0.0}, "lowest_empty_state_shares": {"O": 0.04, "Si": 0.0, "Hf": 0.0, "Ce": 0.96, "Y": 0.0}, "threshold_shift_V": -0.02, "largest_force_left_eV_per_angstrom": 0.088, "dopants": {"Ce": {"effective_coordination_number": 4.45, "oxygen_bond_angstrom": 2.21, "share_of_its_oxygens_on_Si": 0.47, "share_of_its_oxygens_on_Hf": 0.27}, "Y": {"effective_coordination_number": 4.99, "oxygen_bond_angstrom": 2.242, "share_of_its_oxygens_on_Si": 0.65, "share_of_its_oxygens_on_Hf": 0.35}}, "Si_O_Si_bridges": 39, "oxygens_on_one_Si": 18, "O_O_bonds": 0}, "structure_from_the_learned_potentials": {"cell_angstrom": [10.5, 10.5, 30.0], "elements": "O O Si Si O O O O O Si O O O Si Si Si O O Si O Si O O Si O Si O Si O O O O O O O Si Si O Si O Si Si Si O O O Si Si O Si O O O O Si O O Si O O O O O O Si O O O O O Si O Hf O O O O Hf Hf Hf O O O O O Hf O Hf O Hf O O O O Hf Hf O O Hf O O O Hf Hf Hf O O O O Hf O O Hf O O Hf Hf O O O O O O O O Hf O Hf O O O O Hf O O O Hf Hf O Hf O O Hf O O Ce O O Ce Y O O O O O O Y Y Ce O O O Ce Y O O", "tags": "0101110001010011111010110011101101100000001000010100000110111011010100112212122211112121211122221212111212221122211211221221111211121221222112121111111111111111111111", "positions_angstrom": [[4.548, 9.423, 6.538], [9.977, 3.596, 9.508], [1.286, 8.733, 9.147], [2.041, 0.637, 11.258], [6.494, 2.817, 13.269], [3.574, 1.261, 10.94], [8.358, 1.677, 8.708], [8.595, 7.397, 8.002], [8.01, 4.345, 7.813], [3.555, 5.034, 10.102], [7.079, 8.586, 6.049], [9.561, 9.84, 12.741], [4.397, 6.359, 8.925], [4.321, 5.8, 7.429], [8.552, 8.838, 11.966], [3.667, 5.841, 13.181], [8.945, 8.694, 10.364], [3.334, 5.746, 11.524], [8.606, 5.859, 11.853], [0.946, 1.65, 8.69], [9.328, 7.388, 9.451], [2.76, 8.645, 8.46], [5.971, 1.46, 9.971], [8.346, 5.069, 16.026], [8.089, 6.135, 5.822], [7.242, 4.876, 6.469], [4.314, 9.19, 15.776], [4.499, 2.17, 9.954], [7.658, 9.124, 15.072], [6.336, 0.711, 5.566], [2.371, 5.569, 14.162], [2.106, 4.15, 9.753], [6.229, 2.314, 7.606], [9.853, 4.994, 12.372], [8.748, 9.296, 17.754], [0.662, 1.818, 7.08], [0.393, 9.435, 6.472], [3.767, 2.085, 8.54], [6.037, 2.273, 6.008], [2.039, 2.406, 6.504], [8.977, 3.139, 8.277], [6.831, 1.205, 8.606], [2.767, 8.946, 16.27], [0.237, 0.528, 6.174], [6.647, 10.227, 7.985], [4.456, 2.57, 5.867], [3.451, 2.866, 7.123], [8.199, 9.924, 16.353], [1.895, 8.942, 6.031], [0.953, 2.936, 9.746], [9.952, 2.892, 6.995], [6.951, 3.549, 5.497], [3.434, 4.455, 7.405], [9.718, 8.455, 5.879], [8.378, 7.651, 6.414], [4.863, 4.677, 13.483], [2.178, 0.375, 12.828], [3.227, 8.516, 6.886], [2.598, 10.388, 17.095], [1.054, 1.994, 11.087], [4.407, 7.226, 13.419], [3.613, 6.975, 6.558], [2.532, 3.258, 12.872], [4.608, 3.768, 10.302], [6.135, 9.835, 6.488], [8.765, 6.107, 10.251], [0.512, 7.299, 9.324], [7.101, 9.505, 12.274], [0.296, 9.447, 8.086], [5.799, 5.492, 6.862], [6.503, 4.432, 13.434], [1.561, 9.799, 10.41], [1.498, 0.175, 22.974], [5.332, 8.929, 22.495], [1.054, 1.813, 18.792], [0.129, 0.178, 24.447], [1.186, 7.155, 20.874], [9.335, 1.924, 24.074], [1.497, 7.175, 22.973], [9.335, 8.923, 24.077], [8.868, 5.315, 18.952], [9.17, 0.044, 20.348], [2.588, 7.489, 17.05], [4.08, 2.302, 15.516], [5.378, 7.178, 24.453], [7.656, 7.004, 18.733], [8.189, 0.174, 24.502], [5.065, 5.402, 20.355], [2.609, 1.925, 22.69], [10.331, 5.464, 20.298], [3.943, 3.618, 20.558], [8.919, 1.895, 18.678], [0.13, 7.177, 24.447], [8.189, 3.675, 24.501], [4.082, 8.923, 24.078], [6.746, 7.175, 22.979], [3.949, 7.139, 20.65], [0.082, 5.43, 22.49], [2.48, 0.103, 19.186], [7.857, 1.925, 22.69], [6.944, 0.334, 16.936], [6.488, 0.165, 20.804], [7.712, 3.648, 19.1], [1.497, 3.675, 22.973], [5.151, 8.85, 20.402], [8.189, 7.174, 24.503], [5.378, 0.176, 24.451], [7.858, 5.426, 22.69], [6.368, 5.372, 18.794], [5.032, 1.916, 20.397], [7.86, 8.924, 22.691], [5.378, 3.676, 24.453], [4.081, 5.424, 24.079], [1.02, 5.778, 18.699], [1.219, 3.746, 20.652], [4.082, 1.923, 24.08], [7.575, 0.18, 19.004], [6.476, 7.094, 20.797], [0.083, 8.929, 22.49], [5.331, 5.429, 22.496], [3.551, 5.393, 18.837], [0.129, 3.676, 24.445], [2.937, 3.676, 24.501], [3.753, 8.945, 18.927], [9.193, 3.574, 20.584], [10.257, 1.859, 20.355], [6.477, 3.667, 20.817], [6.747, 0.174, 22.979], [3.95, 0.196, 20.64], [6.326, 1.905, 18.841], [8.173, 3.72, 16.96], [2.937, 0.174, 24.502], [2.521, 7.218, 19.167], [0.082, 1.93, 22.488], [2.611, 8.925, 22.687], [1.202, 0.231, 20.868], [9.334, 5.424, 24.075], [6.746, 3.675, 22.979], [5.331, 1.93, 22.495], [2.485, 3.639, 19.017], [7.17, 5.152, 12.142], [2.936, 7.174, 24.5], [10.393, 8.922, 20.431], [2.61, 5.425, 22.688], [9.293, 0.495, 15.7], [7.765, 0.902, 13.543], [3.65, 1.866, 18.681], [1.645, 3.797, 17.119], [0.569, 3.596, 13.373], [5.716, 8.737, 14.101], [8.038, 6.474, 16.778], [8.579, 7.322, 12.573], [1.191, 8.94, 18.967], [9.165, 7.412, 20.098], [5.613, 0.458, 14.093], [1.597, 8.872, 15.168], [4.752, 0.769, 16.779], [1.443, 5.776, 16.21], [10.353, 2.491, 16.81], [6.536, 8.834, 18.911], [7.322, 4.944, 14.737], [9.363, 2.091, 13.277], [4.162, 2.128, 13.559], [0.55, 10.448, 14.24], [0.89, 2.08, 15.046], [9.952, 4.862, 15.541]]}, "structure_after_r2SCAN": {"cell_angstrom": [10.5, 10.5, 30.0], "elements": "O O Si Si O O O O O Si O O O Si Si Si O O Si O Si O O Si O Si O Si O O O O O O O Si Si O Si O Si Si Si O O O Si Si O Si O O O O Si O O Si O O O O O O Si O O O O O Si O Hf O O O O Hf Hf Hf O O O O O Hf O Hf O Hf O O O O Hf Hf O O Hf O O O Hf Hf Hf O O O O Hf O O Hf O O Hf Hf O O O O O O O O Hf O Hf O O O O Hf O O O Hf Hf O Hf O O Hf O O Ce O O Ce Y O O O O O O Y Y Ce O O O Ce Y O O", "tags": "0101110001010011111010110011101101100000001000010100000110111011010100112212122211112121211122221212111212221122211211221221111211121221222112121111111111111111111111", "positions_angstrom": [[4.548, 9.423, 6.538], [9.986, 3.587, 9.5], [1.286, 8.733, 9.147], [2.062, 0.63, 11.226], [6.516, 2.606, 13.093], [3.586, 1.245, 10.903], [8.358, 1.677, 8.708], [8.595, 7.397, 8.002], [8.01, 4.345, 7.813], [3.585, 5.023, 10.076], [7.079, 8.586, 6.049], [9.633, 9.708, 12.733], [4.397, 6.359, 8.925], [4.321, 5.8, 7.429], [8.596, 8.732, 11.968], [3.758, 5.69, 13.148], [8.953, 8.636, 10.363], [3.368, 5.694, 11.51], [8.677, 5.735, 11.787], [0.946, 1.65, 8.69], [9.338, 7.348, 9.44], [2.76, 8.645, 8.46], [5.974, 1.448, 9.966], [8.444, 4.795, 15.878], [8.089, 6.135, 5.822], [7.242, 4.876, 6.469], [4.481, 8.923, 15.722], [4.514, 2.171, 9.941], [7.837, 8.818, 14.976], [6.336, 0.711, 5.566], [2.471, 5.4, 14.118], [2.124, 4.138, 9.742], [6.229, 2.314, 7.606], [9.951, 4.903, 12.292], [8.899, 9.002, 17.646], [0.662, 1.818, 7.08], [0.393, 9.435, 6.472], [3.767, 2.085, 8.54], [6.037, 2.273, 6.008], [2.039, 2.406, 6.504], [8.977, 3.139, 8.277], [6.831, 1.205, 8.606], [2.914, 8.676, 16.12], [0.237, 0.528, 6.174], [6.647, 10.227, 7.985], [4.456, 2.57, 5.867], [3.451, 2.866, 7.123], [8.366, 9.628, 16.247], [1.895, 8.942, 6.031], [0.963, 2.941, 9.739], [9.952, 2.892, 6.995], [6.951, 3.549, 5.497], [3.434, 4.455, 7.405], [9.718, 8.455, 5.879], [8.378, 7.651, 6.414], [4.946, 4.507, 13.381], [2.23, 0.315, 12.779], [3.227, 8.516, 6.886], [2.676, 10.128, 16.904], [1.062, 1.982, 11.078], [4.529, 7.054, 13.406], [3.613, 6.975, 6.558], [2.625, 3.145, 12.824], [4.65, 3.768, 10.253], [6.135, 9.835, 6.488], [8.81, 6.033, 10.193], [0.512, 7.299, 9.324], [7.158, 9.43, 12.274], [0.296, 9.447, 8.086], [5.799, 5.492, 6.862], [6.572, 4.219, 13.292], [1.558, 9.805, 10.391], [1.592, -0.129, 22.791], [5.426, 8.626, 22.311], [1.136, 1.541, 18.604], [0.223, -0.125, 24.263], [1.283, 6.87, 20.694], [9.429, 1.621, 23.891], [1.591, 6.872, 22.789], [9.429, 8.62, 23.893], [8.952, 5.018, 18.796], [9.265, -0.239, 20.192], [2.701, 7.234, 16.899], [4.178, 2.15, 15.498], [5.472, 6.874, 24.27], [7.736, 6.706, 18.608], [8.283, -0.129, 24.319], [5.142, 5.11, 20.177], [2.704, 1.621, 22.507], [10.428, 5.186, 20.122], [4.03, 3.327, 20.391], [9.01, 1.618, 18.523], [0.224, 6.874, 24.264], [8.283, 3.372, 24.318], [4.176, 8.62, 23.894], [6.84, 6.872, 22.796], [4.05, 6.857, 20.471], [0.176, 5.127, 22.306], [2.571, -0.182, 19.008], [7.952, 1.622, 22.507], [7.119, 0.065, 16.773], [6.578, -0.121, 20.627], [7.798, 3.361, 18.951], [1.591, 3.372, 22.79], [5.242, 8.572, 20.219], [8.283, 6.871, 24.32], [5.472, -0.127, 24.268], [7.952, 5.122, 22.506], [6.45, 5.059, 18.624], [5.123, 1.621, 20.227], [7.954, 8.621, 22.507], [5.472, 3.373, 24.27], [4.176, 5.121, 23.896], [1.082, 5.559, 18.5], [1.312, 3.466, 20.456], [4.176, 1.62, 23.896], [7.684, -0.104, 18.861], [6.577, 6.788, 20.593], [0.177, 8.626, 22.307], [5.426, 5.126, 22.312], [3.622, 5.104, 18.666], [0.223, 3.373, 24.262], [3.031, 3.372, 24.318], [3.849, 8.676, 18.747], [9.284, 3.282, 20.424], [10.35, 1.573, 20.192], [6.563, 3.357, 20.635], [6.841, -0.13, 22.796], [4.035, -0.093, 20.469], [6.401, 1.594, 18.647], [8.286, 3.43, 16.79], [3.031, -0.129, 24.318], [2.615, 6.948, 19.009], [0.176, 1.626, 22.305], [2.705, 8.622, 22.503], [1.296, -0.057, 20.678], [9.428, 5.121, 23.892], [6.84, 3.372, 22.796], [5.425, 1.627, 22.312], [2.597, 3.331, 18.853], [7.261, 4.965, 12.028], [3.03, 6.871, 24.317], [10.485, 8.635, 20.251], [2.704, 5.122, 22.505], [9.458, 0.226, 15.628], [7.824, 0.781, 13.588], [3.741, 1.579, 18.518], [1.704, 3.541, 16.976], [0.636, 3.443, 13.311], [5.859, 8.538, 14.052], [8.133, 6.186, 16.637], [8.582, 7.194, 12.524], [1.286, 8.658, 18.787], [9.262, 7.116, 19.943], [5.699, 0.3, 14.181], [1.803, 8.589, 14.954], [4.913, 0.527, 16.649], [1.513, 5.545, 16.134], [10.445, 2.226, 16.692], [6.636, 8.559, 18.733], [7.411, 4.662, 14.603], [9.383, 2.034, 13.305], [4.201, 1.971, 13.546], [0.687, 10.196, 14.194], [0.992, 1.854, 14.924], [10.048, 4.606, 15.392]]}, "run_times": ["melt and quench of 2 cells with the learned potential PET-MAD, 64 runs (166 atoms): 2,122 to 6,489 s each on 4 vCPUs (AMD EPYC, Intel Xeon).", "r²SCAN relaxation, 128 runs (166 atoms): 437 to 18,633 s each on 16 vCPUs (AMD EPYC, Intel Xeon).", "HSE06 single point, 4 runs (166 atoms): 492 to 839 s each on 16 vCPUs (AMD EPYC)."]}